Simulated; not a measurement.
{"material": "P6₃/mcm Sc₅Si₃(10-11) on Cmcm FeAl₆(001)", "family": "joints between two conductors", "design": {"substrate": "FeAl6", "film": "Sc5Si3", "fit": 1}, "method": "One abrupt interface between two stoichiometric slabs in vacuum, at 0 K, with the film strained to the substrate. Indices are on the axes of each space group's standard setting. Each crystal was relaxed beforehand in r²SCAN+rVV10 in VASP. The learned potential PET-MAD ranked its faces and endings, and with D3 chose the arrangement, and but for magnetic metals and some other magnets set the film's thinning and inner displacements and each slab's far face, which DFT holds as they are. r²SCAN+rVV10 in our DFT code (PAW, 480 eV, dipole correction) relaxed up to 6 Å on each side of the interface, and the same atoms of each slab alone, for up to three pairs of endings. The values are those of the pair with the highest work of separation less the cost of its two cuts, which is the potential's less what the bare slabs gain in DFT.", "check_against_measurements": {"summary": "The works were compared with published values for 30 pairs. The 6 pairs of solid elements, whose values rest on estimated surface energies, were 0.27 J/m² off (root mean square), but the 24 of a metal on a carbide, nitride or boride, mostly measured as liquid drops and then raised by 28% (the median by which the solid metals' calculated surface energies exceed their liquids' measured surface tensions), were 1.3 J/m² too high on average, and their differences hardly beat predicting none (1.15 against 1.26 J/m²). The work functions of 41 faces, nearly all of elements, were 0.31 eV off, and 0.11 eV too low on average. Works between other compounds, and the distance, are unchecked. About a fifth of the library was added after this comparison: most of its magnets, ordered alloys and semimetals, every crystal of over 24 atoms, and those with Pr, Nd or a noble gas.", "properties": {"work of separation": {"bar": "missed, with an error in a change of 1.18 J/m², against a bar of 0.45 and 1.44 for predicting no change", "least_change_taken_as_resolved": "1.45 J/m²"}, "contact potential": {"bar": "missed, with an error in a change of 0.41 eV, against a bar of 0.30 and 0.82 for predicting no change", "least_change_taken_as_resolved": "0.45 eV"}}}, "warnings": ["Nothing tests how far the two crystals would react in time, or whether this interface could be grown. Other faces, endings or oxygen contents can give very different values."], "caution": "Some of these results are doubtful; see the notes after them.", "substrate": {"formula": "FeAl6", "space_group": "Cmcm", "lattice_lengths_A": [7.368, 6.39, 8.665], "face": "(001)", "cells_in_the_ending": 1, "outer_planes_before_relaxing": "Al, FeAl₂ at 1.3 Å, Al at 2.6 Å", "on_the_relaxed_bare_face": "each element's outermost atom lies at a depth of 0.0 Å for Al and 1.4 Å for Fe", "bare_work_function_eV": 4.44}, "film": {"formula": "Sc5Si3", "space_group": "P6_3/mcm", "lattice_lengths_A": [7.882, 7.882, 5.826], "face": "(10-11)", "cells_in_the_ending": 1, "outer_planes_before_relaxing": "Sc, ScSi at 0.7 Å, ScSi at 1.1 Å, ScSi at 1.6 Å (the cut goes through a plane of Sc₂, and leaves it partly filled, with Sc)", "on_the_relaxed_bare_face": "each element's outermost atom lies at a depth of 0.0 Å for Sc and 0.5 Å for Si", "note": "The lattice lengths are the unstrained crystal's, and the bare levels the strained film's.", "bare_work_function_eV": 3.34}, "fit": "2 cells of Sc₅Si₃(10-11) on 6 of FeAl₆(001), with [2-1-1-3] along [1-10], in 141.2 Å² and 222 atoms; the film is strained by +2.2% and −2.3% in the plane and +0.1% along its normal", "values": {"work_of_separation_J_per_m2": 2.74, "shortest_distance_across_A": 2.37, "contact_potential_eV": -1.1}, "standard_errors": {"work_of_separation_J_per_m2": 0.01, "contact_potential_eV": 0.17, "shortest_distance_across_A": 0.02}, "definitions": {"work_of_separation_J_per_m2": "The energy to part the interface into two relaxed slabs, with the film still strained.", "shortest_distance_across_A": "The shortest distance between an atom of the substrate and one of the film.", "contact_potential_eV": "The film's work function less the substrate's, on the bare faces that join.", "standard_errors": "Rough allowances for tied endings, a field in a slab, charge in r²SCAN's bands or a semimetal's gap on the k-mesh. They aren't statistical, and leave out the method's own error."}, "search": ["the learned potential PET-MAD, with D3's dispersion, relaxed 126 placings of 9 pairs of endings, and has a work of separation of 3.02 J/m² for this one", "FeAl₆ ends, before relaxing and in one cell of its face, in Al, FeAl₂ at 1.3 Å, Al at 2.6 Å", "Sc₅Si₃ ends, before relaxing and in one cell of its face, in Sc, ScSi at 0.7 Å, ScSi at 1.1 Å, ScSi at 1.6 Å (the cut goes through a plane of Sc₂, and leaves it partly filled, with Sc)"], "other_endings": ["in the same DFT with Sc₅Si₃ ending in ScSi, ScSi at 0.4 Å, Sc₂ at 1.1 Å, ScSi at 1.8 Å, which ranks 0.06 J/m² behind: contact potential −0.76 eV and work of separation 2.71 J/m², with a bare work function of 3.68 eV for Sc₅Si₃ and Si–Fe nearest across (its joined cell's furthest atom, of Si, moved 2.94 Å; less sure, for a rearranged joined cell)", "in the same DFT with Sc₅Si₃ ending in ScSi, Sc₂ at 0.7 Å, ScSi at 1.4 Å, ScSi at 1.8 Å, which ranks 0.20 J/m² behind: contact potential −1.14 eV and work of separation 2.57 J/m², with a bare work function of 3.30 eV for Sc₅Si₃ and Si–Al nearest across (its joined cell's furthest atom, of Al, moved 2.20 Å; less sure, for a rearranged joined cell)", "another pair of endings ties with the first, in this ranking or in the potential's alone, so its values could have come first"], "bonding": "shortest distance across 2.37 Å (Si–Al, the film's atom first); contacts within 1.17 times their covalent radii and 0.7 Å of both atoms' shortest: Si–Al 6.4 per nm² at 2.37–2.68 Å, Sc–Fe 5.0 per nm² at 2.38–3.36 Å, Si–Fe 1.4 per nm² at 2.64–2.67 Å, Sc–Al 26.2 per nm² at 2.67–3.37 Å", "structure": {"cell_A": [[-9.753, 0.0, 0.0], [2.807, -14.483, 0.0], [0.0, 0.0, 40.32]], "symbols": "Al Al Al Fe Al Al Al Al Al Al Fe Al Al Al Al Al Al Fe Al Al Al Al Al Al Fe Al Al Al Al Al Al Fe Al Al Al Al Al Al Fe Al Al Al Al Al Al Fe Al Al Al Al Al Al Fe Al Al Al Al Al Al Fe Al Al Al Al Al Al Fe Al Al Al Al Al Al Fe Al Al Al Al Al Al Fe Al Al Al Al Al Al Fe Al Al Al Al Al Al Fe Al Al Al Al Al Al Fe Al Al Al Al Al Al Fe Al Al Al Al Al Al Fe Al Al Al Al Al Al Fe Al Al Al Sc Si Sc Sc Si Sc Si Sc Sc Si Sc Sc Si Sc Si Sc Sc Si Sc Sc Si Sc Si Sc Sc Si Sc Sc Si Sc Si Sc Sc Si Sc Sc Si Sc Si Sc Sc Si Sc Sc Si Sc Si Sc Sc Si Sc Sc Si Sc Si Sc Sc Si Sc Sc Si Sc Si Sc Sc Si Sc Sc Si Sc Si Sc Sc Si Sc Sc Si Sc Si Sc Sc Si Sc Sc Si Sc Si Sc Sc Si Sc Sc Si Sc Si Sc", "substrate_atoms": 126, "positions_from_the_learned_potential_A": [[-5.27, -9.23, 7.53], [-1.95, -5.66, 7.43], [-2.99, -7.94, 8.15], [-1.63, -9.5, 9.67], [-3.42, -5.41, 9.79], [-5.47, -7.16, 9.46], [-2.95, -7.95, 10.86], [-1.65, -5.72, 11.79], [-5.38, -8.75, 11.8], [-4.09, -6.53, 12.65], [-5.41, -5.01, 13.96], [-3.61, -9.13, 13.96], [-1.59, -7.37, 13.96], [-4.08, -6.55, 15.36], [-5.19, -8.84, 16.11], [-1.59, -5.76, 16.08], [-2.88, -7.86, 17.49], [-1.64, -9.68, 18.23], [-3.42, -5.23, 17.89], [-5.49, -6.93, 18.21], [-1.9, -6.1, 19.73], [-4.58, -4.41, 7.53], [-1.26, -0.83, 7.43], [-2.3, -3.12, 8.15], [-0.94, -4.67, 9.67], [-2.73, -0.58, 9.79], [-4.78, -2.33, 9.46], [-2.26, -3.13, 10.86], [-0.96, -0.89, 11.79], [-4.69, -3.92, 11.8], [-3.4, -1.7, 12.65], [-4.72, -0.18, 13.96], [-2.92, -4.3, 13.96], [-0.9, -2.54, 13.96], [-3.4, -1.62, 15.3], [-4.67, -3.88, 16.02], [-1.06, -0.74, 16.16], [-2.06, -3.18, 16.75], [-0.77, -4.64, 18.17], [-2.77, -0.33, 18.79], [-4.58, -2.26, 18.15], [-2.23, -3.3, 19.47], [-1.08, -14.06, 7.53], [-7.52, -10.49, 7.43], [1.19, -12.77, 8.15], [2.55, -14.33, 9.67], [0.77, -10.23, 9.79], [-1.28, -11.99, 9.46], [1.23, -12.78, 10.86], [-7.21, -10.55, 11.79], [-1.19, -13.57, 11.8], [0.1, -11.36, 12.65], [-1.22, -9.84, 13.96], [0.57, -13.95, 13.96], [-7.15, -12.2, 13.96], [0.14, -11.4, 15.27], [-1.21, -13.53, 16.26], [-7.2, -10.55, 16.14], [1.15, -12.71, 17.33], [2.63, -14.27, 18.26], [0.94, -10.22, 18.41], [-1.26, -12.11, 18.75], [1.81, -12.69, 20.22], [-0.39, -9.23, 7.53], [-6.83, -5.66, 7.43], [-7.87, -7.94, 8.15], [-6.51, -9.5, 9.67], [-8.3, -5.41, 9.79], [-0.59, -7.16, 9.46], [-7.83, -7.95, 10.86], [-6.52, -5.72, 11.79], [-0.5, -8.75, 11.8], [0.79, -6.53, 12.65], [-0.53, -5.01, 13.96], [1.26, -9.13, 13.96], [-6.46, -7.37, 13.96], [0.8, -6.59, 15.2], [-0.5, -8.85, 16.16], [-6.63, -5.55, 16.15], [-7.65, -8.02, 16.76], [-6.34, -9.32, 18.18], [-7.95, -5.03, 18.75], [-0.12, -6.99, 18.04], [-7.75, -7.77, 19.36], [0.3, -4.41, 7.53], [-6.14, -0.83, 7.43], [-7.18, -3.12, 8.15], [-5.82, -4.67, 9.67], [-7.61, -0.58, 9.79], [0.1, -2.33, 9.46], [-7.14, -3.13, 10.86], [-5.83, -0.89, 11.79], [0.19, -3.92, 11.8], [-8.28, -1.7, 12.65], [-9.59, -0.18, 13.96], [-7.8, -4.3, 13.96], [-5.77, -2.54, 13.96], [-8.31, -1.69, 15.29], [0.44, -4.12, 16.14], [-5.81, -0.82, 16.04], [-7.05, -3.02, 17.13], [-5.63, -4.47, 18.26], [-7.66, -0.57, 17.72], [0.15, -2.31, 18.12], [-4.4, -5.09, 20.42], [-5.96, -14.06, 7.53], [-2.64, -10.49, 7.43], [-3.68, -12.77, 8.15], [-2.32, -14.33, 9.67], [-4.11, -10.23, 9.79], [-6.16, -11.99, 9.46], [-3.64, -12.78, 10.86], [-2.34, -10.55, 11.79], [-6.07, -13.57, 11.8], [-4.78, -11.36, 12.65], [-6.1, -9.84, 13.96], [-4.3, -13.95, 13.96], [-2.28, -12.2, 13.96], [-4.72, -11.41, 15.27], [-6.15, -13.45, 16.1], [-2.36, -10.59, 16.14], [-3.7, -12.7, 17.39], [-2.45, -14.44, 18.32], [-4.08, -10.24, 18.26], [-6.29, -11.67, 18.43], [-5.25, -13.59, 19.71], [-0.55, -2.56, 32.89], [-8.42, -0.79, 32.48], [-7.02, -3.17, 32.41], [-3.83, -2.28, 31.86], [1.38, -12.01, 31.97], [-5.68, -12.53, 31.84], [-2.97, -11.9, 31.55], [-1.31, -0.07, 30.96], [-6.2, -0.09, 30.88], [-1.72, -2.72, 30.33], [-8.64, -2.27, 30.15], [-0.89, -12.45, 29.88], [-5.89, -2.58, 29.87], [-7.32, -11.69, 29.44], [-5.91, -14.05, 29.39], [-3.88, -1.1, 28.75], [-4.13, -12.07, 28.74], [0.75, -13.61, 28.11], [-0.62, -1.5, 27.99], [-7.08, -0.74, 27.63], [-8.34, -3.37, 27.65], [0.7, -10.91, 27.27], [-2.79, -3.19, 27.19], [-1.88, -13.09, 26.56], [-6.66, -13.05, 26.5], [-5.09, -1.22, 25.88], [-2.3, -0.75, 25.79], [-4.24, -10.93, 25.45], [-9.3, -1.05, 25.42], [-7.26, -2.89, 25.06], [0.48, -12.52, 24.96], [-4.38, -14.06, 24.44], [-4.01, -3.28, 24.34], [-2.62, -12.06, 23.64], [-1.28, -14.43, 23.62], [2.19, -13.69, 23.24], [-2.04, -1.73, 23.15], [-9.08, -2.33, 22.86], [-6.27, -1.67, 22.65], [-5.04, -11.66, 22.02], [-0.25, -11.56, 22.14], [-8.09, -0.02, 21.92], [-2.67, -13.63, 20.89], [-4.09, -2.1, 21.06], [0.0, -14.11, 21.33], [-0.65, -1.06, 20.58], [-2.64, -10.78, 20.47], [-7.11, -2.11, 19.94], [-4.03, -9.8, 32.89], [-2.14, -8.03, 32.48], [-0.74, -10.41, 32.41], [-7.31, -9.52, 31.86], [-4.9, -4.77, 31.97], [-2.2, -5.29, 31.84], [0.51, -4.65, 31.55], [-4.78, -7.31, 30.96], [0.08, -7.33, 30.88], [-5.2, -9.96, 30.33], [-2.36, -9.51, 30.15], [-7.17, -5.21, 29.88], [0.39, -9.82, 29.87], [-3.84, -4.45, 29.44], [-2.43, -6.81, 29.39], [-7.35, -8.35, 28.75], [-0.65, -4.83, 28.74], [-5.53, -6.37, 28.11], [-4.09, -8.74, 27.99], [-0.8, -7.98, 27.63], [-2.06, -10.62, 27.65], [-5.58, -3.67, 27.27], [-6.26, -10.44, 27.19], [-8.16, -5.85, 26.56], [-3.19, -5.81, 26.5], [1.19, -8.46, 25.88], [-5.77, -7.99, 25.79], [-0.79, -3.7, 25.48], [-3.01, -8.29, 25.44], [-0.98, -10.16, 25.08], [-5.84, -5.26, 24.98], [-0.92, -6.85, 24.4], [-7.41, -10.56, 24.32], [0.85, -4.87, 23.74], [-7.52, -7.22, 23.66], [-4.2, -6.46, 23.27], [-5.48, -9.02, 23.01], [-2.71, -9.43, 22.88], [0.24, -8.99, 22.84], [-1.83, -4.29, 22.22], [-6.58, -4.38, 22.19], [-2.03, -7.03, 21.9], [0.63, -6.27, 21.26], [-7.39, -9.77, 21.1], [-6.26, -6.95, 21.3], [-4.07, -8.33, 20.35], [0.29, -3.68, 20.37], [-0.75, -8.87, 20.28]], "relaxed_positions_A": [[-5.27, -9.23, 7.53], [-1.95, -5.66, 7.43], [-2.99, -7.94, 8.15], [-1.63, -9.5, 9.67], [-3.42, -5.41, 9.79], [-5.47, -7.16, 9.46], [-2.95, -7.95, 10.86], [-1.65, -5.72, 11.79], [-5.38, -8.75, 11.8], [-4.09, -6.53, 12.65], [-5.41, -5.01, 13.96], [-3.61, -9.13, 13.96], [-1.59, -7.37, 13.96], [-4.07, -6.56, 15.37], [-5.19, -8.85, 16.13], [-1.59, -5.75, 16.11], [-2.86, -7.86, 17.53], [-1.66, -9.72, 18.27], [-3.4, -5.22, 17.95], [-5.48, -6.94, 18.19], [-1.88, -6.09, 19.8], [-4.58, -4.41, 7.53], [-1.26, -0.83, 7.43], [-2.3, -3.12, 8.15], [-0.94, -4.67, 9.67], [-2.73, -0.58, 9.79], [-4.78, -2.33, 9.46], [-2.26, -3.13, 10.86], [-0.96, -0.89, 11.79], [-4.69, -3.92, 11.8], [-3.4, -1.7, 12.65], [-4.72, -0.18, 13.96], [-2.92, -4.3, 13.96], [-0.9, -2.54, 13.96], [-3.39, -1.64, 15.3], [-4.67, -3.88, 16.06], [-1.05, -0.73, 16.19], [-2.05, -3.18, 16.79], [-0.77, -4.61, 18.22], [-2.78, -0.29, 18.88], [-4.59, -2.25, 18.21], [-2.23, -3.26, 19.51], [-1.08, -14.06, 7.53], [-7.52, -10.49, 7.43], [1.19, -12.77, 8.15], [2.55, -14.33, 9.67], [0.77, -10.23, 9.79], [-1.28, -11.99, 9.46], [1.23, -12.78, 10.86], [-7.21, -10.55, 11.79], [-1.19, -13.57, 11.8], [0.1, -11.36, 12.65], [-1.22, -9.84, 13.96], [0.57, -13.95, 13.96], [-7.15, -12.2, 13.96], [0.12, -11.4, 15.31], [-1.2, -13.54, 16.27], [-7.23, -10.53, 16.15], [1.13, -12.72, 17.35], [2.63, -14.27, 18.3], [0.93, -10.24, 18.51], [-1.25, -12.12, 18.8], [1.83, -12.66, 20.28], [-0.39, -9.23, 7.53], [-6.83, -5.66, 7.43], [-7.87, -7.94, 8.15], [-6.51, -9.5, 9.67], [-8.3, -5.41, 9.79], [-0.59, -7.16, 9.46], [-7.83, -7.95, 10.86], [-6.52, -5.72, 11.79], [-0.5, -8.75, 11.8], [0.79, -6.53, 12.65], [-0.53, -5.01, 13.96], [1.26, -9.13, 13.96], [-6.46, -7.37, 13.96], [0.79, -6.59, 15.23], [-0.49, -8.84, 16.2], [-6.65, -5.53, 16.17], [-7.68, -8.01, 16.81], [-6.37, -9.33, 18.21], [-7.88, -5.01, 18.91], [-0.1, -6.95, 18.11], [-7.73, -7.77, 19.42], [0.3, -4.41, 7.53], [-6.14, -0.83, 7.43], [-7.18, -3.12, 8.15], [-5.82, -4.67, 9.67], [-7.61, -0.58, 9.79], [0.1, -2.33, 9.46], [-7.14, -3.13, 10.86], [-5.83, -0.89, 11.79], [0.19, -3.92, 11.8], [-8.28, -1.7, 12.65], [-9.59, -0.18, 13.96], [-7.8, -4.3, 13.96], [-5.77, -2.54, 13.96], [-8.29, -1.7, 15.3], [0.45, -4.11, 16.17], [-5.8, -0.83, 16.07], [-7.07, -3.02, 17.19], [-5.61, -4.48, 18.28], [-7.64, -0.52, 17.77], [0.16, -2.29, 18.17], [-4.4, -5.03, 20.48], [-5.96, -14.06, 7.53], [-2.64, -10.49, 7.43], [-3.68, -12.77, 8.15], [-2.32, -14.33, 9.67], [-4.11, -10.23, 9.79], [-6.16, -11.99, 9.46], [-3.64, -12.78, 10.86], [-2.34, -10.55, 11.79], [-6.07, -13.57, 11.8], [-4.78, -11.36, 12.65], [-6.1, -9.84, 13.96], [-4.3, -13.95, 13.96], [-2.28, -12.2, 13.96], [-4.73, -11.41, 15.28], [-6.12, -13.47, 16.12], [-2.39, -10.55, 16.16], [-3.64, -12.65, 17.42], [-2.44, -14.43, 18.36], [-4.11, -10.21, 18.31], [-6.27, -11.69, 18.4], [-5.24, -13.55, 19.78], [-0.54, -2.55, 32.99], [-8.41, -0.78, 32.58], [-7.01, -3.16, 32.51], [-3.83, -2.28, 31.96], [1.39, -12.0, 32.07], [-5.67, -12.52, 31.94], [-2.96, -11.89, 31.65], [-1.3, -0.06, 31.06], [-6.19, -0.08, 30.98], [-1.72, -2.71, 30.43], [-8.64, -2.26, 30.25], [-0.89, -12.44, 29.98], [-5.88, -2.57, 29.97], [-7.31, -11.69, 29.54], [-5.9, -14.04, 29.49], [-3.87, -1.1, 28.85], [-4.12, -12.06, 28.84], [0.76, -13.6, 28.21], [-0.61, -1.49, 28.09], [-7.08, -0.73, 27.74], [-8.34, -3.37, 27.75], [0.71, -10.9, 27.37], [-2.78, -3.19, 27.29], [-1.87, -13.08, 26.66], [-6.66, -13.05, 26.61], [-5.08, -1.22, 25.98], [-2.29, -0.74, 25.89], [-4.23, -10.92, 25.53], [-9.28, -1.04, 25.52], [-7.24, -2.89, 25.13], [0.48, -12.52, 25.05], [-4.38, -14.05, 24.51], [-4.01, -3.27, 24.41], [-2.61, -12.07, 23.7], [-1.29, -14.43, 23.72], [2.2, -13.69, 23.33], [-2.03, -1.72, 23.2], [-9.08, -2.33, 22.94], [-6.26, -1.66, 22.71], [-5.07, -11.65, 22.09], [-0.23, -11.53, 22.19], [-8.1, -0.01, 21.98], [-2.65, -13.62, 21.0], [-4.07, -2.08, 21.13], [0.03, -14.1, 21.43], [-0.61, -1.02, 20.64], [-2.68, -10.77, 20.5], [-7.13, -2.04, 20.01], [-4.02, -9.79, 32.99], [-2.13, -8.02, 32.58], [-0.73, -10.41, 32.51], [-7.3, -9.52, 31.96], [-4.89, -4.76, 32.07], [-2.19, -5.28, 31.94], [0.51, -4.65, 31.65], [-4.78, -7.3, 31.06], [0.09, -7.32, 30.98], [-5.19, -9.95, 30.43], [-2.36, -9.51, 30.25], [-7.17, -5.2, 29.98], [0.4, -9.81, 29.97], [-3.84, -4.44, 29.54], [-2.43, -6.8, 29.49], [-7.34, -8.34, 28.85], [-0.65, -4.82, 28.84], [-5.52, -6.36, 28.21], [-4.08, -8.73, 28.09], [-0.8, -7.97, 27.74], [-2.06, -10.61, 27.75], [-5.57, -3.66, 27.37], [-6.25, -10.43, 27.29], [-8.15, -5.84, 26.66], [-3.18, -5.8, 26.61], [1.2, -8.46, 25.98], [-5.77, -7.98, 25.89], [-0.78, -3.66, 25.56], [-3.0, -8.29, 25.53], [-0.97, -10.17, 25.15], [-5.83, -5.27, 25.07], [-0.92, -6.84, 24.5], [-7.43, -10.55, 24.4], [0.84, -4.86, 23.81], [-7.54, -7.2, 23.77], [-4.2, -6.47, 23.36], [-5.5, -8.99, 23.06], [-2.75, -9.43, 22.94], [0.2, -8.93, 22.89], [-1.82, -4.29, 22.26], [-6.58, -4.37, 22.26], [-2.02, -7.05, 21.96], [0.62, -6.27, 21.33], [-7.44, -9.74, 21.19], [-6.3, -6.99, 21.41], [-4.07, -8.3, 20.4], [0.31, -3.66, 20.43], [-0.78, -8.87, 20.32]], "largest_force_eV_per_A": 0.027}, "notes_on_the_results": {"warnings": ["The joined cell has rearranged, moving an atom of Al in FeAl₆ by 3.4 Å, and another search could end elsewhere."]}, "run_times": ["structure search with the learned potential PET-MAD and D3 (222 atoms): 1,003 s on 16 vCPUs (AMD EPYC).", "r²SCAN+rVV10 relaxation of a slab in our DFT code, 7 runs (96 to 222 atoms): 93 to 566 s each on 16 vCPUs (AMD EPYC).", "r²SCAN+rVV10 single point of a slab in our DFT code, 7 runs (96 to 222 atoms): 49 to 358 s each on 16 vCPUs (AMD EPYC)."]}